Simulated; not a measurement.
{"formula": "RbK2Sn2Cl7", "space_group": "Imm2", "property": "refractive index and optical absorption", "method": {"name": "r²SCAN+rVV10 by independent particles, moved to HSE06's gap, without excitons, local fields, phonons or spin–orbit coupling", "program": "dft", "known_error": "In our tests on 54 crystals with direct gaps over 1.2 eV, it missed the refractive index measured below the gap by 3% on average, while Abbe numbers were about a quarter too high, and absorption near the edge was often only half the measured."}, "notes": ["The onsets share the error of HSE06's gap. In our tests on 31 oxides and halides of Zn, Cd, Ga, In, Ge, Sn or Sb, HSE06's gap was nearly always narrower than the measured one, by 0.55 eV on average.", "If this is a halide perovskite, its gap with the coupling is far too narrow: in our tests by 0.5 eV with germanium, and in static cubic cells by 1.1 to 2.1 with tin and 1.5 with lead.", "Coordinates of k are in the reciprocal axes of the conventional cell.", "The remaining notes are on the crystal's structure and ground state.", "The gap of a halide in r²SCAN+rVV10 is typically 25 to 35% too narrow, by our tests.", "With spin–orbit coupling a gap in r²SCAN+rVV10 is usually too narrow, so it needn't be nearer the real one than the gap without."], "caution": "Some of these results are doubtful; see the notes after them.", "values": {"refractive_index_at_long_wavelengths": 1.85, "electronic_permittivity": 3.44, "refractive_index_at_589_nm": 1.96, "refractive_index_at_589_nm_by_polarisation": {"along a": 2.09, "along b": 1.96, "along c": 1.82}, "birefringence_at_long_wavelengths": 0.171, "birefringence_at_589_nm": 0.269, "abbe_number": 8.9, "onset_of_direct_absorption_at_1_per_μm_eV": 2.99, "onset_above_band_gap_eV": 0.0, "onset_of_direct_absorption_at_10_per_μm_eV": 3.3, "direct_absorption_at_589_nm_per_μm": 0, "efficiency_of_an_ideal_solar_cell_0.5_μm_thick_by_direct_absorption_percent": 4.8}, "structure": {"cell": {"a": 5.665, "b": 22.945, "c": 6.15}, "sites": [["Rb", "2a", 0, 0, 0], ["K", "4d", 0, 0.2714, 0.2773], ["Sn", "4d", 0, 0.3828, 0.8438], ["Cl", "2b", 0, 0.5, 0.8965], ["Cl", "4d", 0, 0.1225, 0.3138], ["Cl", "4d", 0, 0.2613, 0.7684], ["Cl", "4d", 0, 0.4028, 0.4413]], "relaxed_in": "r²SCAN+rVV10", "starting_structure": "a calculated one from the Alexandria database"}, "ground_state": {"method": "r²SCAN+rVV10", "program": "dft", "energy_above_hull_meV_per_atom": 64, "magnetic_order": "none"}, "notes_on_the_results": {"notes": ["Every transition is moved up by 0.42 eV, which makes the least direct gap 2.99 eV, as in HSE06. That is also its band gap.", "The transition across r²SCAN+rVV10's least direct gap, at the zone-boundary point k = (0.5, 0.5, 0.5), is allowed: its Kane energy 2|p|²/m is 3.36 eV, as a mean over polarisations (9.9 along a, 0.12 along b and 0.00 along c).", "Some polarisation reaches 1 per μm at 2.99 eV, and at 3.65 eV all of them do, a spread of 0.66 eV. By axis, it is first reached at 2.99 eV along a, 3.65 eV along b and 3.28 eV along c.", "Up to 10 eV, the mean ε₂, smoothed by 0.1 eV, has peaks of 1.6 at 3.4 eV, 3.2 at 4.4 eV and 2.5 at 6.5 eV.", "Sunlight (AM1.5G) offers 1.9 mA/cm² above the band gap of 2.99 eV, of which a film 500 nm thick on a mirror, with no reflection at its front, absorbs 1.9. With only the radiative loss of a perfect absorber with that gap, a film's efficiency would be 4.8%.", "Spin–orbit coupling, which is left out, narrows the least direct gap by 0.11 eV, and may move the onsets by as much.", "The remaining notes are on the crystal's structure and ground state.", "The crystal's relaxation moved far from the starting structure."]}, "run_times": {"this_property": ["HSE06 single point with band energies (12 atoms, 25 k-points, bands at 3 k-points): 30 s on 16 vCPUs (Intel Xeon).", "r²SCAN+rVV10 single point with independent-particle optics (12 atoms, 48 k-points, 24-point k-mesh for the optics, 121 bands, k·p interpolation between the k-points): 79 s on 4 vCPUs (Intel Xeon).", "r²SCAN+rVV10 single point with independent-particle optics (12 atoms, 48 k-points, 1 k-point for the optics, 29 empty bands): 74 s on 4 vCPUs (Intel Xeon).", "Together these used 18 vCPU-minutes."]}}